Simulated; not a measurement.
{"formula": "C7H5NO3S", "space_group": "P2_1/c", "property": "Bader charges", "method": {"name": "r²SCAN+rVV10, with Bader's analysis of the density", "program": "our DFT code", "known_error": "In our tests on over 100 crystals, our DFT code's and VASP's mean charges of an element differed by 0.01 e in the median, and by about 0.3 e at most, in perchlorates, where our DFT code's match a calculation with all the electrons."}, "notes": ["Sites are numbered by element in the order of the structure's list, and are given only where an element's atoms differ by 0.05 e or more.", "A Bader charge is not an oxidation state: in a salt it's usually smaller, and in an alloy it also counts how the atoms share the space.", "Our own script averages the atoms' charges, and gives any maximum of the density on a bond between two like atoms of a non-metal or metalloid to those atoms.", "The remaining notes are on the crystal's structure and ground state.", "In a crystal of molecules, the gap in r²SCAN+rVV10 was typically 35 to 45% narrower than by G₀W₀ in our tests."], "values": {"mean_charges_e": {"C": 0.18, "H": 0.2, "O": -1.31, "N": -1.47, "S": 3.13}, "charges_of_unlike_sites_e": {"C1": 1.52, "C2": 0.0, "C3": 0.0, "C4": -0.01, "C5": -0.23, "C6": 0.0, "C7": 0.02, "H1": 0.11, "H2": 0.56, "H3": 0.11, "H4": 0.09, "H5": 0.13, "O1": -1.23, "O2": -1.36, "O3": -1.36}, "mean_basin_volumes_Å3": {"C": 10.3, "H": 5.4, "O": 18.8, "N": 14.4, "S": 6.0}}, "structure": {"cell": {"a": 9.297, "b": 6.865, "c": 11.539, "beta": 102.57}, "sites": [["C", "4e", 0.0839, 0.2477, 0.4673], ["C", "4e", 0.1282, 0.5724, 0.8685], ["C", "4e", 0.1615, 0.0632, 0.4592], ["C", "4e", 0.2142, 0.7395, 0.877], ["C", "4e", 0.2781, 0.0321, 0.5554], ["C", "4e", 0.3293, 0.7296, 0.4752], ["C", "4e", 0.364, 0.6342, 0.0668], ["H", "4e", 0.037, 0.5485, 0.7936], ["H", "4e", 0.1098, 0.0213, 0.0903], ["H", "4e", 0.1916, 0.6525, 0.307], ["H", "4e", 0.3935, 0.5972, 0.4803], ["H", "4e", 0.4531, 0.6582, 0.1431], ["O", "4e", 0.0236, 0.6925, 0.6053], ["O", "4e", 0.2566, 0.1717, 0.7655], ["O", "4e", 0.4229, 0.1566, 0.1613], ["N", "4e", 0.1483, 0.1564, 0.0693], ["S", "4e", 0.2919, 0.229, 0.655]], "relaxed_in": "r²SCAN+rVV10", "starting_structure": "a measured one from the Crystallography Open Database"}, "ground_state": {"method": "r²SCAN+rVV10", "program": "our DFT code", "energy_above_hull_meV_per_atom": 269, "magnetic_order": "none"}, "notes_on_the_results": {"notes": ["The basins leave out 2% of the cell, where the density is under 0.001 electrons per bohr³."]}, "run_times": {"this_property": ["Our DFT code, r²SCAN+rVV10 single point with Bader charges (68 atoms, 60 k-points): 28 s on 16 vCPUs (AMD EPYC)."]}}